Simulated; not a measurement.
{"formula": "Nb3GaN", "space_group": "Cmcm", "property": "orbital make-up of the electronic states", "method": {"name": "r²SCAN, with Löwdin's projections of the states", "program": "our DFT code", "known_error": "In our tests on 61 crystals, our DFT code and VASP agreed within 0.05 eV on a centre and 1 point on a share nine times in ten, but another choice of orbitals often changes a share by 10 to 60% of itself, and typically moves a centre by 0.1 eV, or by 0.3 for an early metal's d and 0.7 for a metal's p."}, "notes": ["Our DFT code projects the states on free atoms' orbitals, made orthogonal by Löwdin's method, and our own script averages over energy, so counts and shares are approximate.", "A shell's centre is the mean energy of the middle 80% of its filled states, over all its element's atoms, and its marks are the means around their 10% and 90% points. Its count includes its share of the bonds, so a formally empty shell has one too.", "What a shell has below the lowest energy that is counted, as in the 2s bands of N, O and F, is left out, so its count can be short.", "Energies are from the Fermi level, and states are counted down to −12 eV, or −17 for Ga 4s. A shell may have gaps between its marks, so its centre is a mean and needn't be a level. Weight in a distant band can pull a mark far out, and the centre too.", "Densities of states are of both spins, and are converged to about 5%, except beside narrow peaks and in dips. Those at the Fermi level are averaged over about 0.1 eV, so beside a steep edge they take in its tail.", "The rest of the states lies in shells that aren't named, such as most elements' outer s, or in no orbital, as between the atoms. Most metals' empty p shells aren't projected on, so their neighbours' counts and shares take in part of that weight."], "structure": {"cell": {"a": 3.293, "b": 10.571, "c": 8.339}, "sites": [["Nb", "4c", 0, 0.0465, 0.25], ["Nb", "8f", 0, 0.367, 0.0506], ["Ga", "4c", 0, 0.7438, 0.25], ["N", "4a", 0, 0, 0]], "relaxed_in": "r²SCAN", "starting_structure": "a calculated one, made by putting other elements into a structure from the Materials Project or the Crystallography Open Database and relaxing it with the learned potential PET-OMat"}, "values": {"filled_shells": {"Nb 4d": {"electrons_per_atom": 4.0, "centre_eV": -2.72, "lower_mark_eV": -6.5, "upper_mark_eV": -0.6}, "Ga 4s": {"electrons_per_atom": 1.0, "centre_eV": -7.41, "lower_mark_eV": -8.6, "upper_mark_eV": -4.3}, "Ga 4p": {"electrons_per_atom": 2.3, "centre_eV": -2.94, "lower_mark_eV": -5.3, "upper_mark_eV": -1.3}, "N 2p": {"electrons_per_atom": 4.0, "centre_eV": -6.08, "lower_mark_eV": -7.1, "upper_mark_eV": -4.1}}, "states_at_the_fermi_level_per_eV_per_atom": 0.45, "mean_states_per_eV_per_atom_in_ranges_from_the_fermi_level": {"−1.5 to 0 eV": 0.52, "−0.3 to 0 eV": 0.44, "0 to 0.3 eV": 0.44, "0 to 1.5 eV": 0.58}, "shares_at_the_fermi_level_percent": {"Nb 4d": 86, "Ga 4p": 5, "N 2p": 5, "Ga 4s": 1, "the rest": 3}, "states_at_the_fermi_level_per_eV_per_atom_of_its_element": {"Nb 4d": 0.65, "Ga 4s": 0.013, "Ga 4p": 0.12, "N 2p": 0.1}}, "ground_state": {"method": "r²SCAN", "program": "our DFT code", "energy_above_hull_meV_per_atom": 8, "magnetic_order": "none"}, "notes_on_the_results": {"notes": ["Within 1.5 eV of the Fermi level the density of states, per eV and atom and averaged over about 0.1 eV, is highest (0.81) at +1.20 eV. Within 1.5 eV of the Fermi level it is lowest (0.38) at −0.70 eV."]}, "run_times": {"this_property": ["Our DFT code, r²SCAN single point with density of states (10 atoms, 605 k-points, 3,528-point k-mesh for the density of states): 37 s on 16 vCPUs (AMD EPYC)."]}}